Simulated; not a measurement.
{"formula": "Ti3Ni2Al", "space_group": "Pmc2_1", "property": "electric field gradients and quadrupole couplings", "method": {"name": "r²SCAN", "program": "our DFT code", "known_error": "In our tests on 74 crystals, none a known magnet or with a U, 83 quadrupole couplings lay typically 10% from the measured ones, but small ones can be far off, and in four salts with nearly degenerate d orbitals Fe's Mössbauer splittings were mostly 1.6 to 3 times too large."}, "notes": ["The gradients are for atoms at rest. Vzz is the tensor's principal value of largest size. A coupling is the size of eQVzz/h, for the isotope's tabulated quadrupole moment Q (Stone, IAEA, INDC(NDS)-0833, 2021). A site's number counts its element's sites in the structure's order."], "caution": "Some of these results are doubtful; see the notes after them.", "values": {"sites": {"Ti1": {"Vzz_1e21_V_per_m2": -2.6, "asymmetry": 0.66, "isotope": "49Ti", "quadrupole_coupling_size_MHz": 15.5, "highest_NQR_line_MHz": 3.17}, "Ti2": {"Vzz_1e21_V_per_m2": 1.84, "asymmetry": 0.56, "isotope": "49Ti", "quadrupole_coupling_size_MHz": 11.0, "highest_NQR_line_MHz": 2.28}, "Ti3": {"Vzz_1e21_V_per_m2": 2.37, "asymmetry": 0.85, "isotope": "49Ti", "quadrupole_coupling_size_MHz": 14.2, "highest_NQR_line_MHz": 2.8}, "Ni1": {"Vzz_1e21_V_per_m2": 2.99, "asymmetry": 0.48, "isotope": "61Ni", "quadrupole_coupling_size_MHz": 11.7, "highest_NQR_line_MHz": 6.08}, "Ni2": {"Vzz_1e21_V_per_m2": 5.62, "asymmetry": 0.36, "isotope": "61Ni", "quadrupole_coupling_size_MHz": 22.0, "highest_NQR_line_MHz": 11.2}, "Al": {"Vzz_1e21_V_per_m2": 1.12, "asymmetry": 0.36, "isotope": "27Al", "quadrupole_coupling_size_MHz": 3.96, "highest_NQR_line_MHz": 1.16}}}, "structure": {"cell": {"a": 4.273, "b": 7.247, "c": 5.618}, "sites": [["Ti", "2a", 0, 0.0581, 0], ["Ti", "2a", 0, 0.3365, 0.3371], ["Ti", "2b", 0.5, 0.1719, 0.6784], ["Ni", "2a", 0, 0.337, 0.7649], ["Ni", "2b", 0.5, 0.1551, 0.2629], ["Al", "2b", 0.5, 0.4519, 0.0347]], "relaxed_in": "r²SCAN", "starting_structure": "a calculated one from the Alexandria database"}, "ground_state": {"method": "r²SCAN", "program": "our DFT code", "energy_above_hull_meV_per_atom": 87, "magnetic_order": "antiferromagnetic"}, "notes_on_the_results": {"notes": ["By Löwdin's projections, Al's p orbital along the axis of Vzz holds 0.79 electrons, and the two across it 0.95 each on average. These counts move charge from anions to cations, so they compare only between sites with like neighbours, and to about 0.03 electron. In our tests an imbalance of under 0.2 electron followed the gradient poorly.", "The gradient at Ni1 and Ni2 is less sure than the known error says. In our repeats of gradients over 0.3 × 10²¹ V/m² that passed our other checks, our DFT code's and VASP's sizes differed by over a quarter at 17 of 48 sites of Ni and 12 of 44 of Ir, against 4% of all others.", "At Ti1, Ti2, Ti3, Ni1 and Ni2, a coarser mesh of k-points may change the gradient by up to a quarter, or by 0.04 × 10²¹ V/m² where it is small.", "The gradients are those of the magnetic state, whose order, uneven filling of the orbitals or slight distortion can give a site a gradient or an asymmetry that the structure's symmetry forbids. Where it makes a site's atoms differ, the largest is given. Vzz runs from −2.60 to −2.36 at Ti1 and from +1.76 to +1.84 at Ti2. An NQR line leaves out the hyperfine field of that order, which would split it.", "Where the asymmetry is near 1, Vzz's sign and axis say little.", "The remaining notes are on the crystal's structure and ground state.", "Only some starts reach its moments, and DFT often gives such a metal moments that the real one lacks, so this one's may not be real."]}, "run_times": {"this_property": ["Our DFT code, r²SCAN single point with electric field gradients, 2 runs (24 atoms, spin-polarised): 4.2 min (294 k-points) and 8.3 min (567 k-points) on 16 vCPUs (Intel Xeon).", "Our DFT code, r²SCAN single point (24 atoms, 288 k-points, spin-polarised): 3.9 min on 16 vCPUs (AMD EPYC).", "Together these used 4.4 vCPU-hours."]}}